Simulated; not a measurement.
{"formula": "PbCuF5", "space_group": "C2/c", "property": "band gap", "method": {"name": "HSE06, without phonons or spin–orbit coupling, but for the values that name the coupling", "program": "dft", "known_error": "In our tests on 44 magnetic insulators of 3d metals, HSE06 missed the measured gap, mostly an edge of absorption, by 0.7 eV on average, and was usually too wide."}, "notes": ["That is with the moments along c, and is only an estimate, since a magnet's band edges may be other states in the two methods.", "Coordinates of k are in the reciprocal axes of the conventional cell.", "The remaining notes are on the crystal's structure and ground state.", "r²SCAN can choose the wrong magnetic order, or give one to a crystal that really has none."], "caution": "The crystal's structure or ground state is in some doubt; see the notes after the results.", "structure": {"cell": {"a": 9.191, "b": 6.723, "c": 7.667, "beta": 114.71}, "sites": [["Pb", "4e", 0, 0.4545, 0.25], ["Cu", "4a", 0, 0, 0], ["F", "4e", 0, 0.0577, 0.25], ["F", "8f", 0.0145, 0.2797, 0.9697], ["F", "8f", 0.2231, 0.0218, 0.614]], "relaxed_in": "r²SCAN", "starting_structure": "a calculated one from the Alexandria database"}, "values": {"band_gap_eV": 1.49, "gap_type": "direct", "valence_top_at": "zone-boundary point k = (1, 0, −0.5)", "conduction_bottom_at": "zone-boundary point k = (1, 0, −0.5)", "least_direct_gap_eV": 1.49, "band_gap_with_spin_orbit_eV": 1.47}, "ground_state": {"method": "r²SCAN", "program": "dft", "energy_above_hull_meV_per_atom": 55, "band_gap_eV": 0.21, "band_gap_with_spin_orbit_eV": 0.2, "magnetic_order": "antiferromagnetic"}, "notes_on_the_results": {"notes": ["The gap with spin–orbit coupling is HSE06's, less the 0.02 eV that the coupling takes from the gap in r²SCAN on this structure.", "The coupling changes the ground state's gap by at most a third, and on average narrows its direct gaps by under a third of the least one, so the bands are taken not to be inverted by it.", "The remaining notes are on the crystal's structure and ground state.", "Against the structure on which the magnetic orders were first compared, the lowest one's relaxation strains the crystal by up to 2.4% and shifts atoms by up to 0.05 Å."]}, "run_times": {"this_property": ["HSE06 single point with band energies (14 atoms, 36 k-points, bands at 7 k-points, spin-polarised): 43 s on 16 vCPUs (Intel Xeon)."]}}